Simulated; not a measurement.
{"material": "amorphous B₀.₈Hf₀.₂O₁.₆ on GaN", "family": "amorphous insulators on GaN and silicon carbide", "design": {"channel": "GaN", "host": "B", "guest": "Hf", "share": 0.2, "nitrogen": 0}, "what": "one cell of amorphous B₀.₈Hf₀.₂O₁.₆", "formula": "Hf9B36O72", "method": "Quenched from the melt with the learned potential PET-MAD, which also gave the vibrations, and relaxed with its cell in r²SCAN (our DFT code). The gap with vibrations is from one snapshot, so its difference from the gap at rest is noisy. A gap is at Γ. It passes over one filled level for every 20 anions, and up to as many empty ones that are spread over fewer than ten atoms. The optical permittivity is from r²SCAN in VASP.", "check_against_measurements": {"summary": "Barriers for holes were compared with 18 photoemission values from three groups, mostly of simple oxides on GaN. A change of insulator within one group's values was 0.63 eV off, against 1.03 eV for predicting no change, but among the metal oxides alone it was hardly better than predicting no change. Barriers for electrons failed the same check (1.6 eV off, no better than no change), and oxynitrides, the interface's own dipole and the other properties are unchecked.", "properties": {"barrier for holes": {"bar": "missed, with an error in a change of 0.63 eV, where 0.5 was allowed and predicting no change gives 1.03", "least_change_taken_as_resolved": "0.65 eV"}}, "failed": {"barrier for electrons": "an error in a change of 1.63 eV, against a bar of 0.50 and 1.60 for predicting no change"}}, "known_limit": "Against 12 measured cases on GaN and SiC, ten of this method's conduction edges were within about 0.8 eV, as often high as low. MgO's was about 3 eV too low, and that of an oxide of Al and Ti 1.5 eV too high. So a change in the barrier for electrons between insulators was no better than predicting none.", "caveats": ["By our own rule, a cell is partly crystallised if its cations' strongest Bragg peak is over half a perfect crystal's. Glassy ones have 0.15 to 0.4 of it, and some lie between.", "The hybrid's gaps of these glasses can miss those of real films by about 2 eV either way. Silica's is 9.9 eV against a measured 8.9 (Afanas'ev and Stesmans, 2000), and MgO's barriers on GaN are 2.3 eV for holes and 0.1 for electrons, against a measured 1.2 and 2.8 (Supardan and colleagues, 2019)."], "quench_ps": 14.1, "partly_crystallised": false, "density_g_cm3": 3.218, "optical_permittivity_zz": 2.403, "gap_ev": {"r2scan": 5.785, "hse06": 6.988, "dielectric_dependent_pbe0": 9.454, "dielectric_dependent_pbe0_with_vibrations": 9.155}, "cations": {"B": {"anions_around": 3.028, "median_bond_angstrom": 1.366}, "Hf": {"anions_around": 5.778, "median_bond_angstrom": 2.073}}, "largest_force_left_ev_angstrom": 0.051, "structure_from_learned_potential": {"lattice_angstrom": [[11.752, 0.0, 0.0], [0.0, 11.752, 0.0], [0.0, 0.0, 11.752]], "sites_fractional": [["O", 0.6468, 0.2435, 0.429], ["B", 0.2247, 0.4805, 0.3152], ["O", 0.1492, 0.7697, 0.7911], ["O", 0.3305, 0.244, 0.6794], ["B", 0.168, 0.277, 0.2587], ["O", 0.7982, 0.6146, 0.0631], ["B", 0.6489, 0.7308, 0.7331], ["O", 0.7609, 0.7011, 0.7624], ["O", 0.907, 0.2359, 0.8878], ["B", 0.9257, 0.023, 0.2832], ["O", 0.6199, 0.2173, 0.6225], ["O", 0.6366, 0.091, 0.2287], ["O", 0.0369, 0.9032, 0.6935], ["O", 0.7015, 0.7966, 0.4747], ["O", 0.265, 0.0008, 0.3757], ["O", 0.3256, 0.5393, 0.314], ["O", 0.5015, 0.613, 0.8722], ["O", 0.8105, 0.0248, 0.2994], ["B", 0.6896, 0.2726, 0.3243], ["B", 0.4459, 0.5333, 0.8078], ["O", 0.1309, 0.8257, 0.2682], ["O", 0.7278, 0.289, 0.962], ["O", 0.0034, 0.0332, 0.3699], ["O", 0.8315, 0.9383, 0.5429], ["O", 0.6671, 0.4699, 0.0113], ["B", 0.8869, 0.5364, 0.0882], ["Hf", 0.3269, 0.1247, 0.0914], ["O", 0.8269, 0.8454, 0.8961], ["B", 0.6909, 0.5826, 0.0387], ["B", 0.0665, 0.7988, 0.3632], ["O", 0.8485, 0.4118, 0.0786], ["B", 0.2756, 0.212, 0.5825], ["O", 0.9313, 0.545, 0.2033], ["B", 0.7491, 0.3887, 0.0174], ["B", 0.4861, 0.0996, 0.8561], ["O", 0.4074, 0.6342, 0.0556], ["O", 0.1638, 0.2977, 0.8427], ["B", 0.1747, 0.6787, 0.8585], ["O", 0.9891, 0.3177, 0.6035], ["Hf", 0.9911, 0.5755, 0.4389], ["O", 0.9123, 0.4366, 0.4057], ["O", 0.6349, 0.9744, 0.5338], ["O", 0.1267, 0.5418, 0.3304], ["B", 0.5669, 0.5857, 0.41], ["O", 0.3268, 0.1319, 0.517], ["B", 0.342, 0.0373, 0.452], ["O", 0.2204, 0.1756, 0.2295], ["B", 0.7323, 0.024, 0.211], ["O", 0.5395, 0.1894, 0.8029], ["B", 0.1563, 0.2619, 0.9521], ["B", 0.7259, 0.9034, 0.5167], ["O", 0.8228, 0.4233, 0.6389], ["O", 0.276, 0.684, 0.9149], ["O", 0.9779, 0.0066, 0.1795], ["O", 0.9486, 0.7389, 0.7689], ["B", 0.5343, 0.1027, 0.1772], ["B", 0.6957, 0.2336, 0.5337], ["O", 0.6177, 0.3342, 0.2543], ["O", 0.1086, 0.5842, 0.865], ["O", 0.7526, 0.9673, 0.1141], ["O", 0.0309, 0.5684, 0.599], ["O", 0.9516, 0.0488, 0.9467], ["B", 0.5012, 0.6332, 0.9879], ["Hf", 0.9151, 0.3733, 0.2539], ["O", 0.8102, 0.2416, 0.5487], ["O", 0.2114, 0.6415, 0.1034], ["O", 0.3993, 0.4393, 0.8544], ["Hf", 0.8893, 0.5696, 0.6835], ["O", 0.4749, 0.2111, 0.1832], ["O", 0.4793, 0.9408, 0.6569], ["B", 0.5103, 0.3194, 0.2183], ["B", 0.7923, 0.2388, 0.8781], ["B", 0.9757, 0.16, 0.9428], ["O", 0.9908, 0.7897, 0.0775], ["O", 0.8436, 0.654, 0.5235], ["O", 0.2304, 0.3646, 0.3019], ["O", 0.7418, 0.1981, 0.7819], ["O", 0.3925, 0.1342, 0.917], ["O", 0.9194, 0.5153, 0.8421], ["B", 0.4276, 0.5003, 0.2767], ["B", 0.0482, 0.8073, 0.75], ["B", 0.5196, 0.9648, 0.5487], ["Hf", 0.0604, 0.6736, 0.1686], ["O", 0.0766, 0.8393, 0.4684], ["O", 0.07, 0.202, 0.999], ["O", 0.4333, 0.4039, 0.2095], ["Hf", 0.1508, 0.0012, 0.2531], ["O", 0.0399, 0.1216, 0.5935], ["O", 0.4693, 0.0291, 0.122], ["O", 0.6063, 0.8288, 0.7737], ["O", 0.6804, 0.6085, 0.417], ["O", 0.2286, 0.9955, 0.1053], ["O", 0.6037, 0.6578, 0.0373], ["O", 0.6039, 0.6618, 0.6529], ["B", 0.7431, 0.6882, 0.4742], ["B", 0.0665, 0.2327, 0.5845], ["B", 0.5354, 0.9193, 0.7565], ["B", 0.5127, 0.5983, 0.6169], ["O", 0.7978, 0.2617, 0.2884], ["O", 0.4456, 0.9814, 0.4622], ["O", 0.2593, 0.2703, 0.0112], ["O", 0.1751, 0.2652, 0.5553], ["O", 0.4421, 0.5455, 0.6909], ["O", 0.0537, 0.2861, 0.2427], ["O", 0.9857, 0.7171, 0.3346], ["B", 0.8736, 0.327, 0.5971], ["B", 0.2952, 0.6513, 0.0256], ["O", 0.9923, 0.5588, 0.0242], ["O", 0.5206, 0.9898, 0.8478], ["B", 0.0051, 0.5523, 0.9074], ["Hf", 0.994, 0.9703, 0.5444], ["B", 0.636, 0.2014, 0.735], ["B", 0.8443, 0.7718, 0.8157], ["Hf", 0.3333, 0.2885, 0.837], ["Hf", 0.8948, 0.9208, 0.0356], ["O", 0.4961, 0.5825, 0.5035], ["O", 0.5264, 0.5529, 0.3072]]}, "structure_after_r2scan": {"lattice_angstrom": [[11.761, 0.202, 0.128], [0.202, 11.895, -0.208], [0.128, -0.208, 11.619]], "sites_fractional": [["O", 0.6504, 0.2559, 0.4255], ["B", 0.2278, 0.4776, 0.3091], ["O", 0.1379, 0.7755, 0.8004], ["O", 0.3284, 0.242, 0.6891], ["B", 0.1729, 0.278, 0.2536], ["O", 0.7944, 0.6212, 0.0717], ["B", 0.645, 0.7181, 0.7349], ["O", 0.7567, 0.6935, 0.7691], ["O", 0.9132, 0.2293, 0.8878], ["B", 0.9239, 0.029, 0.2884], ["O", 0.6276, 0.221, 0.6194], ["O", 0.6359, 0.1057, 0.2311], ["O", 0.0202, 0.9019, 0.7013], ["O", 0.6966, 0.7927, 0.4913], ["O", 0.2605, 0.0027, 0.3793], ["O", 0.3246, 0.5389, 0.311], ["O", 0.502, 0.6095, 0.8749], ["O", 0.8086, 0.0379, 0.3061], ["B", 0.6904, 0.2809, 0.3179], ["B", 0.4455, 0.5302, 0.8124], ["O", 0.1295, 0.828, 0.2688], ["O", 0.7331, 0.3008, 0.9543], ["O", 0.0007, 0.0343, 0.3759], ["O", 0.8315, 0.9341, 0.5379], ["O", 0.669, 0.4803, 0.0102], ["B", 0.8838, 0.5424, 0.0933], ["Hf", 0.3265, 0.1173, 0.0885], ["O", 0.8176, 0.8426, 0.9026], ["B", 0.689, 0.5915, 0.0421], ["B", 0.0709, 0.802, 0.3683], ["O", 0.8494, 0.4203, 0.0768], ["B", 0.2791, 0.1997, 0.5921], ["O", 0.9266, 0.5504, 0.2102], ["B", 0.7522, 0.3987, 0.0137], ["B", 0.4905, 0.1009, 0.8471], ["O", 0.4035, 0.6445, 0.058], ["O", 0.1598, 0.3095, 0.8542], ["B", 0.1696, 0.6842, 0.8621], ["O", 0.9927, 0.3137, 0.5976], ["Hf", 0.9897, 0.5743, 0.4369], ["O", 0.9133, 0.4366, 0.4053], ["O", 0.6357, 0.979, 0.5182], ["O", 0.1262, 0.5351, 0.3263], ["B", 0.5652, 0.5845, 0.4088], ["O", 0.3363, 0.1124, 0.5361], ["B", 0.3434, 0.0277, 0.4532], ["O", 0.2221, 0.1716, 0.2315], ["B", 0.7311, 0.0343, 0.218], ["O", 0.5498, 0.1861, 0.801], ["B", 0.1536, 0.2568, 0.9554], ["B", 0.7255, 0.9024, 0.5158], ["O", 0.8235, 0.419, 0.6413], ["O", 0.272, 0.6884, 0.915], ["O", 0.9766, 0.0093, 0.1818], ["O", 0.9419, 0.7361, 0.7692], ["B", 0.5348, 0.1139, 0.1772], ["B", 0.7011, 0.2391, 0.5279], ["O", 0.6156, 0.34, 0.2505], ["O", 0.1071, 0.5906, 0.8668], ["O", 0.7509, 0.9698, 0.1222], ["O", 0.0283, 0.5634, 0.5968], ["O", 0.9465, 0.0418, 0.944], ["B", 0.4995, 0.6389, 0.9907], ["Hf", 0.9167, 0.3776, 0.2494], ["O", 0.8161, 0.2418, 0.5393], ["O", 0.2071, 0.6424, 0.103], ["O", 0.398, 0.4411, 0.8617], ["Hf", 0.8869, 0.5636, 0.6853], ["O", 0.4786, 0.222, 0.1669], ["O", 0.4855, 0.9252, 0.6404], ["B", 0.5131, 0.3281, 0.2042], ["B", 0.7995, 0.2403, 0.8736], ["B", 0.9785, 0.1486, 0.9379], ["O", 0.9866, 0.7907, 0.0811], ["O", 0.8383, 0.6469, 0.5266], ["O", 0.2393, 0.3625, 0.2928], ["O", 0.7513, 0.1969, 0.7769], ["O", 0.3976, 0.138, 0.9143], ["O", 0.9232, 0.516, 0.8437], ["B", 0.4294, 0.5068, 0.2681], ["B", 0.0365, 0.8072, 0.7554], ["B", 0.5223, 0.9579, 0.534], ["Hf", 0.0555, 0.6756, 0.1704], ["O", 0.0837, 0.8455, 0.4742], ["O", 0.0773, 0.1808, 0.9892], ["O", 0.4398, 0.4163, 0.19], ["Hf", 0.1507, 0.9999, 0.2544], ["O", 0.0413, 0.1184, 0.6077], ["O", 0.4708, 0.0337, 0.133], ["O", 0.596, 0.817, 0.7706], ["O", 0.6768, 0.6105, 0.4159], ["O", 0.2331, 0.9897, 0.1049], ["O", 0.6003, 0.6666, 0.0395], ["O", 0.6075, 0.6416, 0.6572], ["B", 0.7379, 0.6842, 0.4803], ["B", 0.0697, 0.2252, 0.588], ["B", 0.5336, 0.9111, 0.7446], ["B", 0.5137, 0.586, 0.6195], ["O", 0.7992, 0.2703, 0.2777], ["O", 0.447, 0.9688, 0.4478], ["O", 0.254, 0.2643, 0.0176], ["O", 0.1794, 0.2489, 0.5567], ["O", 0.4417, 0.5376, 0.6943], ["O", 0.0603, 0.2938, 0.233], ["O", 0.992, 0.7204, 0.3436], ["B", 0.877, 0.3241, 0.5925], ["B", 0.2921, 0.6568, 0.0259], ["O", 0.9905, 0.563, 0.0283], ["O", 0.519, 0.9904, 0.8314], ["B", 0.006, 0.5554, 0.9096], ["Hf", 0.9909, 0.972, 0.5521], ["B", 0.6452, 0.201, 0.7315], ["B", 0.8366, 0.7671, 0.82], ["Hf", 0.3303, 0.2944, 0.8468], ["Hf", 0.8921, 0.9215, 0.0381], ["O", 0.4964, 0.5722, 0.5047], ["O", 0.525, 0.5593, 0.3027]]}, "run_times": ["r²SCAN and HSE06 on the channel's crystal in our DFT code (4 atoms): 11 s on 16 vCPUs (Intel Xeon).", "melt, quench and vibrations of the glass with PET-MAD, 6 runs (117 atoms): 2,475 to 3,810 s each on 4 vCPUs (AMD EPYC).", "r²SCAN relaxation of the glass in our DFT code, 6 runs (117 atoms): 193 to 796 s each on 16 vCPUs (AMD EPYC).", "levels of the glass in our DFT code, once with HSE06 and twice with dielectric-dependent PBE0, 6 runs (117 atoms): 282 to 565 s each on 16 vCPUs (AMD EPYC, Intel Xeon).", "melt and quench of the insulator on the channel with PET-MAD, 10 runs (307 atoms): 824 to 2,450 s each on 16 vCPUs (AMD EPYC, Intel Xeon).", "r²SCAN relaxation of the stack in our DFT code, 10 runs (397 atoms): 597 to 1,536 s each on 16 vCPUs (Intel Xeon)."]}